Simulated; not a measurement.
{"formula": "BeZnGe2As4", "space_group": "I-42m", "property": "self-trapping of a carrier as a small polaron", "of": {"carrier": "electron"}, "method": {"name": "r²SCAN supercell at one k-point, searched from several distortions in PBEsol, with the carrier's self-interaction avoided by taking its energy from an orbital of the distorted, neutral cell and its forces from a run with a twentieth of it", "program": "VASP 6.6.1, with our DFT code for the permittivities", "known_error": "In 34 cases in oxides and halides, of which only three were free holes, it agreed with measurement on whether a carrier traps itself."}, "notes": ["A starting distortion around a single atom was calculated for Ge, and for no other element."], "caution": "The crystal's structure or ground state is in some doubt; see the notes after the results.", "structure": {"cell": {"a": 5.536, "c": 10.987}, "sites": [["Be", "2a", 0, 0, 0], ["Zn", "2b", 0, 0, 0.5], ["Ge", "4d", 0, 0.5, 0.25], ["As", "8i", 0.2367, 0.2367, 0.1157]], "relaxed_in": "r²SCAN", "starting_structure": "a calculated one from the Alexandria database"}, "values": {"trapping_energy_eV": 0.0}, "ground_state": {"method": "r²SCAN", "program": "our DFT code", "energy_above_hull_meV_per_atom": 15, "magnetic_order": "none"}, "notes_on_the_results": {"notes": ["The supercell has 48 atoms, and its images lie 10.3 Å apart. In that cell, at one mean-value k-point, away from Γ, VASP relaxed two starting distortions with PBEsol, in which none bound the electron, and then the likeliest of them with r²SCAN. In r²SCAN, at that k-point, the undistorted cell's lowest empty orbital is 52% on As and 45% on Ge, counting only what lies within spheres about the atoms, which would miss much of it if it is s-like.", "No self-trapped electron was found. From the likeliest starting structure it spread too far to count as localised in both functionals, even when the forces that it exerts on the atoms were artificially increased. So the trapping energy is given as 0. A large polaron, wider than the cell, isn't ruled out.", "The remaining notes are on the crystal's structure and ground state.", "In r²SCAN, a gap as narrow as this crystal's is often half the real one, or less."]}, "run_times": {"this_property": ["Our DFT code, r²SCAN single point, 2 runs (8 atoms): 6 s (75 k-points) and 9 s (245 k-points) on 4 vCPUs (AMD EPYC).", "Our DFT code, r²SCAN single point with band energies, 3 runs (8 atoms, 147 k-points): from 8 s (bands at 7 k-points) to 17 s (bands at 90 k-points) on 4 vCPUs (AMD EPYC), summing to 33 s.", "Our DFT code, r²SCAN DFPT permittivity and Born charges with their ground state (8 atoms, 75 k-points): 11 min on 4 vCPUs (AMD EPYC).", "Our DFT code, r²SCAN DFPT Γ-point phonons with their ground state (8 atoms, 75 k-points): 7.8 min on 16 vCPUs (AMD EPYC)."]}}